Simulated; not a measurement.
{"formula": "ScAlWO6", "space_group": "P-31c", "property": "Bader charges", "method": {"name": "r²SCAN, with Bader's analysis of the density", "program": "our DFT code", "known_error": "In our tests on over 100 crystals, our DFT code's and VASP's mean charges of an element differed by 0.01 e in the median, and by about 0.3 e at most, in perchlorates, where our DFT code's match a calculation with all the electrons."}, "notes": ["A Bader charge is not an oxidation state: in a salt it's usually smaller, and in an alloy it also counts how the atoms share the space.", "Our own script averages the atoms' charges, and gives any maximum of the density on a bond between two like atoms of a non-metal or metalloid to those atoms.", "The values leave out spin–orbit coupling.", "The remaining notes are on the crystal's structure and ground state.", "In a wide-gap oxide of Ti, V, Nb, Ta, Mo or W, the gap in r²SCAN is typically 0 to 15% below the measured edge of absorption, by our tests."], "structure": {"cell": {"a": 4.943, "c": 9.129}, "sites": [["Sc", "2b", 0, 0, 0], ["Al", "2c", "1/3", "2/3", 0.25], ["W", "2d", "2/3", "1/3", 0.25], ["O", "12i", 0.0024, 0.3542, 0.1363]], "relaxed_in": "r²SCAN", "starting_structure": "a calculated one from the Alexandria database"}, "values": {"mean_charges_e": {"Sc": 2.21, "Al": 2.59, "W": 3.17, "O": -1.33}, "mean_basin_volumes_Å3": {"Sc": 8.7, "Al": 3.1, "W": 8.4, "O": 12.7}}, "ground_state": {"method": "r²SCAN", "program": "our DFT code", "energy_above_hull_meV_per_atom": 44, "magnetic_order": "none"}, "run_times": {"this_property": ["Our DFT code, r²SCAN single point with Bader charges (18 atoms, 256 k-points): 20 s on 4 vCPUs (AMD EPYC)."]}}